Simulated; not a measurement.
{"material": "amorphous SiO₂/largely crystalline HfO₂ with an oxide layer of 50% Mg and 50% Nb", "family": "dipole layers between amorphous silica and largely crystalline hafnia", "design": {"dopant": "Nb", "codopant": "Mg", "share": 50}, "added_cations_1e14_per_cm2": {"Mg": 3.63, "Nb": 3.63}, "method": "Learned potentials made this structure. NEP89 quenched the two films, and PET-MAD relaxed them, and then, with every mass set to 25 u, melted the middle of the stack at 5000 K, held it at 3200 K for 4.5 ps, cooled it to 1400 K in 9 ps and then to 100 K, and relaxed it. r²SCAN at 500 eV (PAW, Γ point, dipole correction) then relaxed it for up to 12 steps, towards 0.12 eV/Å. Atoms tagged 0 stayed where the potentials put them, and those tagged 2 moved as one body. The undoped stacks' and crystalline oxides' values were calculated beforehand in the DFT code, with the same PAW files. A threshold shift is the vacuum step of a blank, which is the same stack with a layer of HfO₂, less this stack's.", "check_against_measurements": "This method missed its check: for six elements, differences between mean shifts were 0.32 V off, where 0.25 was allowed and predicting no change gives 0.44. That supports a large change's direction, and not its size. The other quantities are unchecked. No measured shift was compared for Nb.", "limits": "There is no silicon channel, gate metal or fixed charge, and the layer was put at the interface by hand. The potentials have no explicit long-range electrostatics. PET-MAD's energies favour large dipoles more than r²SCAN's do, so it probably exaggerates differences between layers. The slab's free faces can set its gap. The melt's height is fixed by an assumed volume for each oxide, which the added thickness mostly repeats.", "note": "This is one small glass. Its step scatters from glass to glass by 0.6 to 1.2 V, depending on the layer, so only the mean of many is a prediction. A state's shares are as the DFT code divides it among the atoms, and another division would give other shares.", "zero_of_the_shifts": "The blank only adds HfO₂ to HfO₂, which should shift nothing, yet its vacuum step lies 0.26 ± 0.05 V from that of the stack with no layer, for an unknown cause. So the zero of these shifts is unsure by about that much, and those from the blank were mostly more negative than the measured ones. This layer's mean shift is negative from the blank and positive from the stack with no layer, so the calculation doesn't show which way it moves a threshold.", "threshold_shift_of_all_cells_V": {"mean": -0.062, "standard_error": 0.082, "cells": 128, "mean_from_the_stack_with_no_layer": 0.203}, "r2SCAN": {"vacuum_step_hafnia_less_silica_eV": -2.122, "slab_gap_eV": 2.937, "highest_filled_state_shares": {"O": 0.94, "Si": 0.05, "Hf": 0.0, "Nb": 0.01, "Mg": 0.01}, "lowest_empty_state_shares": {"O": 0.32, "Si": 0.01, "Hf": 0.05, "Nb": 0.63, "Mg": 0.0}, "threshold_shift_V": 0.753, "largest_force_left_eV_per_angstrom": 0.105, "dopants": {"Mg": {"effective_coordination_number": 3.95, "oxygen_bond_angstrom": 2.036, "share_of_its_oxygens_on_Si": 0.71, "share_of_its_oxygens_on_Hf": 0.43}, "Nb": {"effective_coordination_number": 4.68, "oxygen_bond_angstrom": 1.929, "share_of_its_oxygens_on_Si": 0.21, "share_of_its_oxygens_on_Hf": 0.68}}, "Si_O_Si_bridges": 41, "oxygens_on_one_Si": 14, "O_O_bonds": 0}, "structure_from_the_learned_potentials": {"cell_angstrom": [10.5, 10.5, 29.0], "elements": "O O Si O O O O Si Si O O Si O O O Si O O Si Si Si O O Si O O O Si O O Si Si O O O O O Si Si O O O Si Si O O Si O O Si O O O O O O O O O Si O Si Si O O O O Si Si O O Si Hf O O O Hf Hf O O O Hf O Hf O Hf Hf O O Hf Hf O O O O Hf O O O O Hf Hf O Hf Hf O O O O O O O O O Hf Hf Hf Hf O O O O O Hf O O Hf O O O O Hf O O O Hf Hf O O O Hf O O O O Nb Mg Mg O O Nb O O O O O O Mg O O Nb O O Nb Mg O", "tags": "1000101110101100011011011111001100111011010100010001010111100101000010001122121211112122222221222112121221121122111212221221111111121222112212211111111111111111111111", "positions_angstrom": [[9.64, 2.46, 10.895], [0.514, 7.755, 8.081], [7.578, 5.099, 6.12], [5.448, 2.96, 7.474], [10.188, 10.426, 11.157], [6.96, 9.418, 5.903], [9.897, 5.766, 12.868], [8.096, 2.823, 11.371], [2.637, 0.536, 9.54], [1.35, 4.02, 5.535], [1.708, 3.579, 18.368], [0.034, 3.964, 6.52], [1.283, 1.419, 9.68], [10.062, 9.485, 15.722], [3.249, 5.728, 5.766], [6.077, 6.374, 8.374], [7.47, 6.648, 5.546], [10.061, 6.129, 10.009], [10.247, 1.178, 10.122], [3.808, 7.034, 6.53], [4.147, 3.777, 11.358], [7.894, 4.32, 11.75], [5.039, 7.69, 5.701], [8.872, 9.543, 11.532], [9.395, 8.025, 11.644], [6.305, 6.951, 12.708], [7.257, 2.076, 10.165], [5.516, 6.267, 11.487], [6.71, 7.757, 7.807], [0.316, 5.029, 7.711], [6.868, 0.536, 9.811], [4.456, 0.684, 11.694], [4.504, 6.445, 7.904], [2.979, 3.756, 7.607], [7.83, 9.832, 10.329], [3.064, 0.109, 11.065], [1.382, 6.771, 11.808], [4.164, 3.02, 8.431], [10.207, 6.642, 11.554], [6.0, 7.219, 16.384], [4.05, 3.232, 5.283], [2.072, 6.118, 9.37], [5.555, 2.891, 5.868], [7.499, 6.622, 16.565], [9.461, 0.794, 8.714], [3.743, 1.508, 8.839], [9.966, 0.881, 7.184], [5.472, 0.272, 10.535], [0.534, 10.145, 6.872], [2.902, 4.169, 6.016], [2.411, 9.718, 8.611], [6.19, 6.313, 9.992], [6.595, 4.036, 5.356], [4.197, 2.283, 11.93], [0.008, 2.388, 6.908], [8.133, 9.945, 12.906], [5.242, 4.736, 12.018], [3.978, 6.864, 11.214], [2.136, 9.911, 15.411], [0.559, 6.25, 8.722], [9.084, 4.483, 5.954], [2.169, 8.248, 15.581], [1.488, 8.949, 7.525], [4.466, 3.832, 9.771], [8.576, 0.774, 6.374], [6.12, 1.372, 5.692], [6.996, 5.216, 7.655], [7.029, 0.372, 6.629], [2.586, 6.109, 10.899], [2.605, 8.134, 6.64], [6.599, 0.377, 8.253], [6.583, 7.89, 6.182], [8.887, 2.891, 16.364], [2.697, 8.85, 20.073], [6.476, 5.53, 23.709], [1.557, 0.282, 21.903], [3.7, 3.824, 19.345], [2.668, 9.029, 22.185], [4.956, 1.418, 18.976], [9.333, 3.78, 21.704], [5.198, 9.411, 19.824], [1.79, 7.251, 18.911], [7.565, 1.932, 12.694], [0.104, 3.802, 19.698], [4.033, 2.032, 23.673], [3.453, 0.252, 19.564], [0.081, 0.278, 23.29], [4.087, 0.283, 21.709], [9.282, 2.031, 23.664], [2.67, 2.032, 22.194], [7.918, 5.529, 22.181], [9.28, 5.534, 23.66], [6.477, 9.025, 23.71], [5.482, 4.801, 19.593], [1.224, 2.03, 23.717], [5.332, 0.276, 23.294], [4.084, 3.779, 21.71], [5.606, 1.993, 14.854], [8.268, 9.386, 20.037], [6.803, 3.777, 21.902], [5.177, 7.402, 19.81], [5.331, 7.277, 23.287], [8.641, 7.684, 17.246], [5.331, 3.778, 23.295], [7.919, 2.029, 22.187], [8.298, 5.38, 20.1], [2.719, 5.479, 20.041], [1.554, 3.78, 21.904], [1.138, 7.333, 14.717], [6.752, 9.502, 14.987], [9.331, 7.278, 21.698], [6.804, 0.278, 21.9], [0.17, 8.56, 19.448], [5.201, 5.051, 15.07], [8.14, 9.863, 16.405], [0.079, 3.78, 23.293], [4.222, 6.081, 16.551], [2.668, 5.531, 22.187], [1.223, 5.532, 23.711], [9.335, 0.283, 21.702], [3.959, 7.117, 18.309], [4.082, 7.277, 21.703], [6.476, 2.026, 23.713], [6.6, 0.361, 19.487], [7.574, 2.091, 20.054], [2.868, 2.091, 20.165], [10.139, 0.025, 19.706], [4.35, 4.053, 17.294], [0.152, 6.013, 19.162], [10.173, 4.561, 16.019], [9.562, 0.31, 17.819], [0.079, 7.279, 23.285], [0.156, 1.901, 20.091], [1.55, 7.28, 21.893], [4.034, 9.028, 23.66], [7.918, 9.028, 22.179], [7.237, 3.989, 19.064], [1.591, 8.256, 17.139], [6.802, 7.279, 21.892], [1.225, 9.026, 23.71], [8.968, 7.302, 19.435], [9.283, 9.03, 23.655], [4.032, 5.532, 23.665], [7.385, 5.23, 17.358], [1.735, 0.277, 18.303], [1.41, 4.169, 16.455], [5.815, 7.836, 14.424], [1.264, 5.681, 13.624], [3.654, 7.629, 15.293], [8.145, 6.616, 15.054], [5.929, 3.493, 15.819], [0.48, 2.002, 16.193], [6.943, 7.314, 19.16], [7.672, 3.816, 15.022], [2.702, 4.577, 11.531], [8.211, 1.14, 15.394], [6.839, 10.294, 17.709], [9.892, 7.467, 15.513], [5.156, 0.097, 13.041], [2.167, 5.806, 17.067], [0.832, 0.165, 16.617], [2.181, 4.322, 14.817], [7.003, 2.756, 17.331], [6.875, 0.629, 13.842], [7.953, 5.376, 13.397], [9.275, 3.466, 18.318]]}, "structure_after_r2SCAN": {"cell_angstrom": [10.5, 10.5, 29.0], "elements": "O O Si O O O O Si Si O O Si O O O Si O O Si Si Si O O Si O O O Si O O Si Si O O O O O Si Si O O O Si Si O O Si O O Si O O O O O O O O O Si O Si Si O O O O Si Si O O Si Hf O O O Hf Hf O O O Hf O Hf O Hf Hf O O Hf Hf O O O O Hf O O O O Hf Hf O Hf Hf O O O O O O O O O Hf Hf Hf Hf O O O O O Hf O O Hf O O O O Hf O O O Hf Hf O O O Hf O O O O Nb Mg Mg O O Nb O O O O O O Mg O O Nb O O Nb Mg O", "tags": "1000101110101100011011011111001100111011010100010001010111100101000010001122121211112122222221222112121221121122111212221221111111121222112212211111111111111111111111", "positions_angstrom": [[9.674, 2.412, 10.938], [0.514, 7.755, 8.081], [7.578, 5.099, 6.12], [5.448, 2.96, 7.474], [10.248, 10.372, 11.094], [6.96, 9.418, 5.903], [9.956, 5.793, 12.82], [8.116, 2.849, 11.277], [2.644, 0.537, 9.526], [1.35, 4.02, 5.535], [1.774, 3.522, 18.142], [0.034, 3.964, 6.52], [1.301, 1.433, 9.668], [10.146, 9.412, 15.484], [3.249, 5.728, 5.766], [6.077, 6.374, 8.374], [7.47, 6.648, 5.546], [10.059, 6.115, 9.991], [10.273, 1.161, 10.108], [3.808, 7.034, 6.53], [4.066, 3.808, 11.386], [7.935, 4.347, 11.659], [5.039, 7.69, 5.701], [8.892, 9.569, 11.501], [9.33, 8.02, 11.579], [6.318, 6.948, 12.646], [7.36, 2.199, 9.979], [5.514, 6.259, 11.45], [6.71, 7.757, 7.807], [0.316, 5.029, 7.711], [6.896, 0.657, 9.782], [4.424, 0.757, 11.694], [4.504, 6.445, 7.904], [2.979, 3.756, 7.607], [7.809, 9.944, 10.361], [3.096, 0.09, 11.033], [1.382, 6.9, 11.702], [4.164, 3.02, 8.431], [10.213, 6.686, 11.508], [6.027, 7.156, 16.238], [4.05, 3.232, 5.283], [2.086, 6.112, 9.327], [5.555, 2.891, 5.868], [7.536, 6.585, 16.385], [9.461, 0.794, 8.714], [3.743, 1.508, 8.839], [9.966, 0.881, 7.184], [5.51, 0.556, 10.554], [0.534, 10.145, 6.872], [2.902, 4.169, 6.016], [2.411, 9.718, 8.611], [6.205, 6.28, 9.976], [6.595, 4.036, 5.356], [4.036, 2.328, 11.996], [0.008, 2.388, 6.908], [8.239, 9.968, 12.908], [5.209, 4.743, 12.0], [3.997, 6.898, 11.154], [2.199, 9.87, 15.143], [0.559, 6.25, 8.722], [9.084, 4.483, 5.954], [2.244, 8.216, 15.348], [1.488, 8.949, 7.525], [4.374, 3.828, 9.798], [8.576, 0.774, 6.374], [6.12, 1.372, 5.692], [6.996, 5.216, 7.655], [7.029, 0.372, 6.629], [2.586, 6.19, 10.849], [2.605, 8.134, 6.64], [6.599, 0.377, 8.253], [6.583, 7.89, 6.182], [8.932, 2.858, 16.142], [2.729, 8.805, 19.831], [6.514, 5.46, 23.454], [1.595, 0.212, 21.648], [3.748, 3.758, 19.124], [2.706, 8.959, 21.93], [5.011, 1.344, 18.716], [9.372, 3.711, 21.45], [5.252, 9.318, 19.6], [1.85, 7.192, 18.658], [7.468, 1.913, 12.514], [0.157, 3.727, 19.476], [4.072, 1.962, 23.419], [3.506, 0.176, 19.294], [0.12, 0.209, 23.036], [4.125, 0.213, 21.454], [9.321, 1.962, 23.41], [2.709, 1.962, 21.939], [7.956, 5.46, 21.927], [9.319, 5.465, 23.406], [6.516, 8.955, 23.455], [5.536, 4.79, 19.382], [1.263, 1.96, 23.463], [5.371, 0.207, 23.04], [4.123, 3.709, 21.455], [5.618, 1.954, 14.737], [8.321, 9.314, 19.796], [6.842, 3.708, 21.648], [5.263, 7.294, 19.575], [5.37, 7.207, 23.033], [8.706, 7.642, 17.022], [5.37, 3.708, 23.04], [7.958, 1.959, 21.932], [8.359, 5.313, 19.863], [2.755, 5.404, 19.807], [1.593, 3.71, 21.649], [1.237, 7.261, 14.514], [6.754, 9.478, 14.85], [9.37, 7.209, 21.443], [6.842, 0.209, 21.645], [0.23, 8.504, 19.185], [5.249, 5.017, 14.886], [8.229, 9.782, 16.19], [0.118, 3.71, 23.038], [4.239, 6.027, 16.337], [2.706, 5.462, 21.933], [1.262, 5.463, 23.457], [9.374, 0.214, 21.448], [4.014, 7.057, 18.102], [4.12, 7.208, 21.449], [6.515, 1.956, 23.459], [6.63, 0.284, 19.257], [7.626, 2.02, 19.814], [2.927, 2.014, 19.916], [10.174, -0.049, 19.454], [4.426, 4.007, 17.114], [0.211, 5.948, 18.916], [10.235, 4.517, 15.754], [9.647, 0.251, 17.565], [0.117, 7.21, 23.03], [0.222, 1.825, 19.843], [1.589, 7.21, 21.638], [4.072, 8.958, 23.405], [7.956, 8.959, 21.925], [7.286, 3.932, 18.847], [1.717, 8.235, 16.914], [6.84, 7.209, 21.638], [1.264, 8.957, 23.455], [9.038, 7.232, 19.181], [9.322, 8.961, 23.4], [4.071, 5.463, 23.41], [7.47, 5.171, 17.148], [1.838, 0.24, 18.004], [1.448, 4.106, 16.249], [5.785, 7.846, 14.316], [1.384, 5.586, 13.425], [3.734, 7.6, 15.069], [8.146, 6.598, 14.869], [5.969, 3.47, 15.653], [0.535, 1.972, 15.942], [7.02, 7.241, 18.912], [7.711, 3.771, 14.824], [2.651, 4.687, 11.591], [8.256, 1.096, 15.226], [6.939, 10.201, 17.507], [9.928, 7.393, 15.161], [5.128, 0.079, 12.989], [2.215, 5.752, 16.883], [0.9, 0.134, 16.345], [2.318, 4.292, 14.668], [7.063, 2.713, 17.134], [6.87, 0.615, 13.729], [7.96, 5.369, 13.293], [9.342, 3.42, 18.091]]}, "run_times": ["melt and quench of 2 cells with the learned potential PET-MAD, 64 runs (166 atoms): 3,460 to 5,289 s each on 4 vCPUs (AMD EPYC).", "r²SCAN relaxation, 128 runs (166 atoms): 103 to 1,461 s each on 16 vCPUs (AMD EPYC, Intel Xeon).", "HSE06 single point, 4 runs (166 atoms): 423 to 511 s each on 16 vCPUs (AMD EPYC)."]}